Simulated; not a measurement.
{"formula": "Rb2SnI2Br4", "space_group": "I4/mmm", "property": "band gap", "method": {"name": "HSE06, without phonons or spin–orbit coupling, but for the values that name the coupling", "program": "dft", "known_error": "In our tests on 31 oxides and halides of Zn, Cd, Ga, In, Ge, Sn or Sb, HSE06's gap was nearly always narrower than the measured one, by 0.55 eV on average."}, "notes": ["The change that spin–orbit coupling makes to the gap is from HSE06 made self-consistent with it."], "values": {"band_gap_eV": 1.52, "gap_type": "direct", "valence_top_at": "Γ", "conduction_bottom_at": "Γ", "least_direct_gap_eV": 1.52, "band_gap_with_spin_orbit_eV": 1.33, "least_direct_gap_with_spin_orbit_eV": 1.33}, "structure": {"cell": {"a": 7.676, "c": 11.062}, "sites": [["Rb", "4d", 0, 0.5, 0.25], ["Sn", "2a", 0, 0, 0], ["I", "4e", 0, 0, 0.2562], ["Br", "8h", 0.2422, 0.2422, 0]], "relaxed_in": "r²SCAN+rVV10", "starting_structure": "a calculated one from the Alexandria database"}, "ground_state": {"method": "r²SCAN+rVV10", "program": "dft", "energy_above_hull_meV_per_atom": 13, "band_gap_eV": 0.93, "band_gap_with_spin_orbit_eV": 0.77, "magnetic_order": "none"}, "run_times": {"this_property": ["HSE06 single point with band energies (9 atoms, 75 k-points, bands at 4 k-points): 40 s on 16 vCPUs (Intel Xeon).", "HSE06 single point (9 atoms, 16 k-points): 11 s on 16 vCPUs (Intel Xeon).", "HSE06+SOC single point (9 atoms, 16 k-points): 84 s on 16 vCPUs (Intel Xeon).", "Together these used 36 vCPU-minutes."]}}